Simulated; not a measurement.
{"material": "TiRu on GaP(001)", "family": "metallic compounds on III–V and II–VI semiconductors", "design": {"semiconductor": "GaP", "face": "(001)", "contact": "TiRu"}, "name": "TiRu on GaP(001)", "semiconductor": "GaP", "semiconductor_face": "(001)", "contact": "TiRu", "contact_structure": "relaxed from COD 1537946", "contact_space_group": "Pm-3m", "spin": "none, so any magnetic order is left out", "terminating_element": null, "segregated_element": null, "method": "Periodic cells of alternating semiconductor and contact, each with two interfaces and its own orientation of the contact, which takes the strain. The learned potential PET-MAD chose each cell's endings and arrangement. Our DFT code then relaxed all but the semiconductor's middle in r²SCAN (PAW, 480 eV). A barrier joins r²SCAN's Fermi level to the bulk's HSE06 band edges through the electrostatic potential in that middle, with spin–orbit coupling in the valence edge. It and the interface energy are means of the cell's two interfaces. The interface energy is against the bulk semiconductor and the strained contact, whose strain energy is the learned potential's, at the chemical potentials given, and against the pure element for any added atoms. A relaxation has settled once its forces are under 0.12 eV/Å and the next step promises under 0.03 eV, or once they are under 0.35 eV/Å and two steps have gained under 0.03 eV.", "check_against_measurements": {"summary": "This method failed its comparison with measurements on such contacts. Against 47 published barriers of cleanly laid contacts on III–V crystals, nearly all pure metals and two on an antimony-covered face, it was 0.30 eV off (root mean square), and 0.19 eV too low on average. The difference between two contacts on one crystal was 0.22 eV off, which is worse than the 0.17 eV of predicting none, though the difference between two semiconductors under one metal did beat that. These compounds, the ordered alloys and interface energies are unchecked. So these values are this method's, and aren't known to be a real contact's.", "properties": {}}, "notes": ["every interface is clean and at 0 K; the search lets the outer 3 to 4 Å of each crystal mix, which for a reactive metal can take up most or all of the contact, as that may be only 11 Å thick", "the search is short and can miss the lowest arrangement, and the barriers have no image lowering or band bending", "the k-mesh is shifted to leave out the zone's centre, so states at a band's very edge aren't sampled; a negative barrier means that the Fermi level lies in the band, and its size is rough", "VASP supplied the band edges' small steps from the k-mesh to the true extrema, and the spin–orbit shift"], "caution": "Some of these results are doubtful; see the notes after them.", "electron_barrier_eV": 0.96, "hole_barrier_eV": 1.28, "hse06_band_gap_eV": 2.23, "interface_energy_J_per_m2": 1.04, "values_are": "means over the cells", "cells_without_a_result": 0, "barrier_standard_error_eV": 0.27, "barrier_standard_error_is": "from the difference between a cell's two interfaces", "chemical_potentials_against_the_elements_eV": {"Ga": -0.53, "P": -0.53, "Ti": -0.85, "Ru": -0.85}, "cells": [{"contact_face": "(100)", "contact_strains_percent": [-0.6, -0.6], "area_angstrom2": 74.3, "formula": "Ga40P45Ru32Ti42", "electron_barrier_eV": 0.96, "hole_barrier_eV": 1.28, "interface_energy_J_per_m2": 1.04, "rough_electron_barriers_at_the_semiconductors_upper_and_lower_faces_from_the_field_in_its_middle_eV": [1.23, 0.69], "depth_of_the_deepest_atom_whose_bonding_differs_from_the_bulks_angstrom": 4.2, "k_mesh": [4, 4, 1], "largest_force_eV_per_angstrom": 0.071, "relaxation_settled": true, "thickest_mixed_layer_angstrom": 2.4, "contact_atoms": 74, "contact_atoms_over_3.6_angstrom_from_the_semiconductors": 42, "structure_from_the_learned_potential": {"lattice_angstrom": [[3.854, 7.707, 0.0], [-7.707, 3.854, 0.0], [-0.034, 3.548, 37.253]], "species": ["Ti", "Ti", "Ti", "Ti", "Ti", "Ti", "Ti", "Ti", "Ru", "Ru", "Ru", "Ru", "Ru", "Ru", "Ru", "Ru", "Ti", "Ti", "Ti", "Ti", "Ti", "Ti", "Ti", "Ti", "P", "P", "P", "P", "P", "Ga", "Ga", "Ti", "Ti", "Ga", "Ga", "Ga", "P", "P", "P", "P", "P", "Ga", "Ga", "Ga", "Ga", "Ga", "P", "P", "P", "P", "P", "Ga", "Ga", "Ga", "Ga", "Ga", "P", "P", "P", "P", "P", "Ga", "Ga", "Ga", "Ga", "Ga", "P", "P", "P", "P", "P", "Ga", "Ga", "Ga", "Ga", "Ga", "P", "P", "P", "P", "P", "Ga", "Ga", "Ga", "Ga", "Ga", "P", "P", "P", "P", "P", "Ga", "Ga", "Ga", "Ga", "Ga", "P", "P", "P", "P", "P", "Ga", "Ga", "Ga", "Ga", "Ga", "Ti", "P", "P", "P", "P", "Ti", "Ti", "Ti", "Ti", "Ti", "Ti", "Ti", "P", "Ru", "Ru", "Ru", "Ru", "Ru", "Ru", "Ru", "Ru", "Ti", "Ti", "Ti", "Ti", "Ti", "Ti", "Ti", "Ti", "Ru", "Ru", "Ru", "Ru", "Ru", "Ru", "Ru", "Ru", "Ti", "Ti", "Ti", "Ti", "Ti", "Ti", "Ti", "Ti", "Ru", "Ru", "Ru", "Ru", "Ru", "Ru", "Ru", "Ru"], "cartesian_positions_angstrom": [[0.081, 8.115, -15.035], [-0.87, 1.366, -14.992], [-2.81, 7.158, -14.95], [1.066, 5.227, -14.961], [-5.691, 6.19, -14.924], [-4.741, 3.296, -14.928], [-1.84, 4.267, -14.926], [-3.767, 10.029, -14.93], [2.02, 7.146, -13.464], [-2.81, 2.361, -13.441], [-1.849, 9.073, -13.426], [-6.652, 4.244, -13.408], [0.09, 3.319, -13.426], [-0.892, 6.18, -13.42], [-4.712, 8.105, -13.394], [-3.758, 5.211, -13.361], [0.089, 8.133, -12.07], [-0.898, 1.37, -11.933], [-5.644, 6.18, -11.784], [-2.792, 7.198, -11.806], [1.158, 5.318, -11.823], [-4.734, 3.207, -11.671], [-3.841, 9.901, -11.67], [-1.904, 4.301, -11.628], [-6.745, 4.204, -10.87], [0.161, 3.358, -10.893], [-0.715, 6.356, -10.655], [-2.764, 2.067, -10.594], [-3.828, 5.416, -10.37], [-2.344, 9.683, -9.301], [2.552, 5.619, -9.295], [-0.048, 8.176, -9.113], [-3.739, 3.484, -8.928], [-6.436, 5.859, -8.873], [-1.278, 1.853, -8.618], [-2.059, 5.834, -8.732], [1.919, 7.488, -7.596], [-5.848, 3.841, -7.595], [1.983, 3.91, -7.63], [-1.953, 7.815, -7.489], [-1.913, 3.868, -7.356], [0.015, 7.691, -6.112], [-3.96, 3.855, -6.058], [-3.917, 7.715, -6.137], [-0.024, -0.02, -6.131], [0.145, 3.885, -6.122], [-3.854, 1.927, -4.769], [-3.854, 5.781, -4.769], [-3.854, 9.634, -4.769], [0.0, 1.927, -4.769], [0.0, 5.781, -4.769], [1.927, 5.781, -3.406], [-1.927, 1.927, -3.406], [-1.927, 5.781, -3.406], [-1.927, 9.634, -3.406], [-5.781, 5.781, -3.406], [1.927, 7.708, -2.044], [-1.927, 3.854, -2.044], [-1.927, 7.708, -2.044], [-5.781, 3.854, -2.044], [1.927, 3.854, -2.044], [-3.854, 7.708, -0.681], [0.0, 0.0, -0.681], [0.0, 3.854, -0.681], [0.0, 7.708, -0.681], [-3.854, 3.854, -0.681], [-3.854, 9.634, 0.681], [0.0, 1.927, 0.681], [0.0, 5.781, 0.681], [0.0, 9.634, 0.681], [-3.854, 5.781, 0.681], [-1.927, 5.781, 2.044], [-1.927, 9.634, 2.044], [-5.781, 5.781, 2.044], [1.927, 5.781, 2.044], [-1.927, 1.927, 2.044], [-1.927, 7.708, 3.406], [-5.781, 3.854, 3.406], [1.927, 3.854, 3.406], [1.927, 7.708, 3.406], [-1.927, 3.854, 3.406], [0.0, 3.854, 4.769], [0.0, 7.708, 4.769], [-3.854, 3.854, 4.769], [-3.854, 7.708, 4.769], [-3.854, 11.561, 4.769], [-0.021, 5.791, 6.129], [0.027, 9.611, 6.138], [-3.878, 5.802, 6.137], [-3.837, 9.624, 6.13], [-0.006, 1.925, 6.155], [-1.895, 9.602, 7.476], [-1.956, 5.811, 7.482], [1.923, 5.782, 7.44], [-5.793, 5.833, 7.515], [-1.918, 1.874, 7.533], [-5.757, 3.858, 8.77], [-1.944, 3.85, 8.784], [-1.924, 7.709, 8.931], [1.915, 3.93, 8.934], [1.931, 7.62, 8.958], [-3.861, 3.876, 10.193], [-0.143, 4.243, 10.214], [-3.678, 11.181, 10.214], [-3.729, 8.074, 10.43], [-0.175, 7.335, 10.505], [1.946, 5.808, 10.833], [-0.987, 9.592, 11.968], [-2.776, 6.037, 11.976], [-5.868, 4.975, 12.014], [-1.737, 2.93, 12.017], [-0.552, 5.093, 12.726], [-3.8, 3.956, 12.769], [-3.185, 10.551, 12.767], [1.092, 8.467, 12.836], [-4.846, 7.135, 12.855], [0.056, 2.032, 13.199], [-1.867, 7.81, 13.251], [1.979, 5.873, 13.293], [-0.906, 9.734, 14.543], [-2.838, 5.886, 14.543], [-1.869, 2.99, 14.549], [-5.731, 4.918, 14.553], [2.927, 7.77, 14.627], [1.032, 3.993, 14.637], [-3.837, 8.781, 14.646], [0.091, 6.835, 14.646], [-3.8, 3.956, 16.054], [-0.924, 4.911, 16.094], [-2.824, 10.706, 16.099], [1.017, 8.79, 16.102], [-4.763, 6.828, 16.109], [0.053, 2.028, 16.175], [-1.872, 7.809, 16.198], [1.98, 5.882, 16.203], [-1.877, 2.994, 17.648], [2.946, 7.805, 17.689], [-5.72, 4.913, 17.653], [-0.906, 9.741, 17.656], [0.057, 6.842, 17.698], [1.02, 3.956, 17.696], [-3.801, 8.772, 17.7], [-2.838, 5.875, 17.654], [1.02, 8.77, 19.206], [1.982, 5.882, 19.248], [-2.838, 10.699, 19.209], [-1.872, 7.809, 19.234], [-0.907, 4.917, 19.198], [0.055, 2.026, 19.226], [-4.765, 6.846, 19.215], [-3.799, 3.954, 19.17], [-1.87, 2.989, 20.725], [2.946, 7.808, 20.759], [-5.728, 4.919, 20.737], [-0.909, 9.733, 20.742], [0.054, 6.847, 20.762], [1.02, 3.951, 20.768], [-3.798, 8.769, 20.777], [-2.836, 5.884, 20.74]]}, "structure_relaxed_in_r2scan": {"lattice_angstrom": [[3.854, 7.707, 0.0], [-7.707, 3.854, 0.0], [-0.012, 3.549, 37.232]], "species": ["Ti", "Ti", "Ti", "Ti", "Ti", "Ti", "Ti", "Ti", "Ru", "Ru", "Ru", "Ru", "Ru", "Ru", "Ru", "Ru", "Ti", "Ti", "Ti", "Ti", "Ti", "Ti", "Ti", "Ti", "P", "P", "P", "P", "P", "Ga", "Ga", "Ti", "Ti", "Ga", "Ga", "Ga", "P", "P", "P", "P", "P", "Ga", "Ga", "Ga", "Ga", "Ga", "P", "P", "P", "P", "P", "Ga", "Ga", "Ga", "Ga", "Ga", "P", "P", "P", "P", "P", "Ga", "Ga", "Ga", "Ga", "Ga", "P", "P", "P", "P", "P", "Ga", "Ga", "Ga", "Ga", "Ga", "P", "P", "P", "P", "P", "Ga", "Ga", "Ga", "Ga", "Ga", "P", "P", "P", "P", "P", "Ga", "Ga", "Ga", "Ga", "Ga", "P", "P", "P", "P", "P", "Ga", "Ga", "Ga", "Ga", "Ga", "Ti", "P", "P", "P", "P", "Ti", "Ti", "Ti", "Ti", "Ti", "Ti", "Ti", "P", "Ru", "Ru", "Ru", "Ru", "Ru", "Ru", "Ru", "Ru", "Ti", "Ti", "Ti", "Ti", "Ti", "Ti", "Ti", "Ti", "Ru", "Ru", "Ru", "Ru", "Ru", "Ru", "Ru", "Ru", "Ti", "Ti", "Ti", "Ti", "Ti", "Ti", "Ti", "Ti", "Ru", "Ru", "Ru", "Ru", "Ru", "Ru", "Ru", "Ru"], "cartesian_positions_angstrom": [[0.062, 8.127, -15.023], [-0.888, 1.385, -14.962], [-2.827, 7.158, -14.936], [1.039, 5.234, -14.944], [-5.705, 6.193, -14.883], [-4.756, 3.314, -14.919], [-1.86, 4.278, -14.881], [-3.782, 10.042, -14.93], [2.011, 7.154, -13.463], [-2.841, 2.362, -13.434], [-1.883, 9.092, -13.447], [-6.678, 4.241, -13.413], [0.079, 3.339, -13.425], [-0.897, 6.21, -13.435], [-4.734, 8.129, -13.398], [-3.788, 5.223, -13.369], [0.05, 8.123, -12.098], [-0.906, 1.385, -11.974], [-5.677, 6.199, -11.771], [-2.811, 7.219, -11.865], [1.144, 5.307, -11.85], [-4.771, 3.244, -11.743], [-3.857, 9.949, -11.745], [-1.896, 4.322, -11.641], [-6.782, 4.219, -10.827], [0.136, 3.37, -10.846], [-0.763, 6.365, -10.652], [-2.814, 2.099, -10.648], [-3.802, 5.418, -10.482], [-2.374, 9.691, -9.324], [2.498, 5.665, -9.321], [-0.124, 8.18, -9.127], [-3.726, 3.553, -8.959], [-6.42, 5.839, -8.884], [-1.277, 1.896, -8.663], [-2.127, 5.829, -8.698], [1.914, 7.513, -7.658], [-5.823, 3.822, -7.599], [1.988, 3.917, -7.653], [-1.928, 7.806, -7.452], [-1.913, 3.854, -7.34], [0.033, 7.692, -6.12], [-3.925, 3.851, -6.065], [-3.928, 7.71, -6.148], [-0.031, -0.022, -6.151], [0.155, 3.888, -6.144], [-3.854, 1.927, -4.769], [-3.854, 5.781, -4.769], [-3.854, 9.634, -4.769], [0.0, 1.927, -4.769], [0.0, 5.781, -4.769], [1.927, 5.781, -3.406], [-1.927, 1.927, -3.406], [-1.927, 5.781, -3.406], [-1.927, 9.634, -3.406], [-5.781, 5.781, -3.406], [1.927, 7.708, -2.044], [-1.927, 3.854, -2.044], [-1.927, 7.708, -2.044], [-5.781, 3.854, -2.044], [1.927, 3.854, -2.044], [-3.854, 7.708, -0.681], [0.0, 0.0, -0.681], [0.0, 3.854, -0.681], [0.0, 7.708, -0.681], [-3.854, 3.854, -0.681], [-3.854, 9.634, 0.681], [0.0, 1.927, 0.681], [0.0, 5.781, 0.681], [0.0, 9.634, 0.681], [-3.854, 5.781, 0.681], [-1.927, 5.781, 2.044], [-1.927, 9.634, 2.044], [-5.781, 5.781, 2.044], [1.927, 5.781, 2.044], [-1.927, 1.927, 2.044], [-1.927, 7.708, 3.406], [-5.781, 3.854, 3.406], [1.927, 3.854, 3.406], [1.927, 7.708, 3.406], [-1.927, 3.854, 3.406], [0.0, 3.854, 4.769], [0.0, 7.708, 4.769], [-3.854, 3.854, 4.769], [-3.854, 7.708, 4.769], [-3.854, 11.561, 4.769], [-0.037, 5.79, 6.104], [0.039, 9.615, 6.137], [-3.885, 5.795, 6.139], [-3.819, 9.622, 6.114], [-0.006, 1.922, 6.142], [-1.883, 9.589, 7.486], [-1.958, 5.812, 7.489], [1.919, 5.777, 7.405], [-5.808, 5.793, 7.524], [-1.904, 1.88, 7.544], [-5.758, 3.823, 8.806], [-1.947, 3.862, 8.807], [-1.916, 7.703, 8.942], [1.89, 3.924, 8.851], [1.935, 7.6, 8.889], [-3.856, 3.892, 10.223], [-0.1, 4.259, 10.185], [-3.728, 11.068, 10.186], [-3.812, 8.064, 10.328], [-0.08, 7.369, 10.431], [1.946, 5.776, 10.947], [-0.988, 9.616, 11.995], [-2.768, 6.03, 12.01], [-5.854, 4.992, 12.04], [-1.744, 2.943, 12.055], [-0.54, 5.107, 12.711], [-3.801, 3.972, 12.789], [-3.139, 10.623, 12.829], [1.071, 8.507, 12.867], [-4.81, 7.114, 12.867], [0.067, 2.061, 13.207], [-1.865, 7.82, 13.238], [1.988, 5.887, 13.383], [-0.92, 9.733, 14.596], [-2.819, 5.911, 14.601], [-1.841, 2.996, 14.597], [-5.752, 4.936, 14.601], [2.931, 7.788, 14.632], [1.039, 4.001, 14.634], [-3.821, 8.795, 14.654], [0.088, 6.848, 14.657], [-3.795, 3.967, 16.008], [-0.924, 4.919, 16.094], [-2.816, 10.716, 16.11], [1.018, 8.81, 16.101], [-4.754, 6.834, 16.104], [0.056, 2.039, 16.19], [-1.868, 7.816, 16.205], [1.983, 5.893, 16.205], [-1.875, 3.006, 17.658], [2.949, 7.818, 17.693], [-5.717, 4.923, 17.657], [-0.901, 9.752, 17.662], [0.061, 6.855, 17.704], [1.021, 3.965, 17.698], [-3.797, 8.781, 17.705], [-2.834, 5.887, 17.666], [1.027, 8.781, 19.209], [1.986, 5.891, 19.264], [-2.833, 10.709, 19.212], [-1.865, 7.819, 19.254], [-0.901, 4.93, 19.207], [0.06, 2.038, 19.232], [-4.758, 6.856, 19.215], [-3.795, 3.965, 19.168], [-1.865, 3.001, 20.719], [2.95, 7.816, 20.747], [-5.723, 4.932, 20.723], [-0.907, 9.742, 20.74], [0.06, 6.858, 20.761], [1.025, 3.966, 20.758], [-3.794, 8.782, 20.764], [-2.83, 5.898, 20.743]]}}], "notes_on_the_results": {"notes": ["in cell 1 the two interfaces together are rich in the semiconductor's anions, as the search could choose among a face's endings and add atoms; a real contact with fewer to draw on could have another barrier", "the chemical potentials given are in the middle of the range that the two crystals allow; the search could add or remove atoms at those, as if from a reservoir, and the interface energy includes what that gained; had the two crystals been their only source, with pure elements left over, the same cells would give about 2.2 J/m², or less if those elements reacted in turn", "in its cell the two crystals have mixed, so the interface isn't abrupt: the barrier there is that of the mixed layer found, and not of the contact's own crystal and face, and the interface energy includes the heat of that reaction, as far as this thin cell and short search let it go"]}, "run_times": ["structure search with the learned potential PET-MAD, 3 runs (159 to 166 atoms): 457 to 863 s each on 16 vCPUs (AMD EPYC, Intel Xeon).", "r²SCAN relaxation in our DFT code (159 atoms): 238 s on 16 vCPUs (AMD EPYC).", "r²SCAN single point in our DFT code (159 atoms): 1,161 s on 16 vCPUs (AMD EPYC)."]}